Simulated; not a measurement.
{"formula": "WTe0.233Se1.767", "space_group": "P6_3/mmc", "property": "random alloy", "of": {"alloy": "W(Te1-xSex)2", "x": 0.883}, "method": {"name": "r²SCAN+rVV10 on a special quasirandom cell of 90 atoms, at 0 K and without the entropy of mixing; the gap is HSE06's without spin–orbit coupling, self-consistent on one k-point, plus what a dense mesh adds in the end members, and with degenerate band edges averaged", "program": "The DFT code, and icet 4.0 for the arrangement", "known_error": "In our tests on 150 semiconductors to which it gave 1 to 4 eV, HSE06 missed the measured gap by 0.3 eV on average, and was up to about 1 eV too narrow in ionic ones; in 15 alloys, mostly of tetrahedral semiconductors, its bowing was 0.2 eV off on average."}, "notes": ["The distances are means over each shared site's 3 nearest atoms.", "The formation energy is relative to bcc W, trigonal Se and trigonal Te.", "Coordinates of k are in the reciprocal axes of the conventional cell."], "structure": {"cell": {"a": 3.325, "c": 13.391}, "sites": [["W", "2c", "1/3", "2/3", 0.25], [{"Te": 0.117, "Se": 0.883}, "4f", "1/3", "2/3", 0.6244]], "relaxed_in": "r²SCAN+rVV10", "starting_structure": "one between the relaxed WTe2 and WSe2, both begun in the structure of WTe2, which is a calculated one from the Materials Project"}, "values": {"band_gap_eV": 1.51, "band_gap_with_spin_orbit_eV": 1.42, "gap_type": "indirect", "valence_top_at": "Γ", "conduction_bottom_at": "near k = (0.2, 0.19, 0)", "least_direct_gap_eV": 1.86, "gaps_to_the_conduction_edge_at_other_points_eV": {"K": 1.72}, "bowing_at_this_x_eV": -0.06, "end_members_gaps_in_this_structure_eV": {"WTe2": 1.24, "WSe2": 1.53}, "mixing_energy_meV_per_atom": 8.3, "interaction_parameter_eV_per_shared_site": 0.121, "formation_energy_eV_per_atom": -0.544, "density_g_per_cm3": 9.15, "volume_Å3_per_atom": 21.37, "volume_above_vegards_law_percent": 0.7, "mean_nearest_neighbour_distances_Å": {"W–Te": 2.71, "W–Se": 2.53}}, "ground_state": {"method": "r²SCAN+rVV10", "program": "dft", "energy_above_hull_meV_per_atom": 12}, "notes_on_the_results": {"notes": ["The gap with spin–orbit coupling is HSE06's, less the 0.09 eV that the coupling takes from r²SCAN+rVV10's gap in this cell.", "The bowing is of the gap from Γ to near k = (0.2, 0.19, 0), which is 1.30 eV in WTe2 and 1.53 in WSe2.", "Among measured and predicted phases the hull is of WSe2 (P6_3/mmc) and WTe2 (Pmn2_1), and lies 4 meV per atom below the end members in this structure, from which the mixing energy is taken.", "The structure is the supercell's average, in WTe2's symmetry, and the atoms lie up to 0.23 Å from its sites. A learned potential took the relaxation's first steps, and DFT finished it."]}, "run_times": {"this_property": ["r²SCAN+rVV10 single point, 2 runs (6 atoms): 9 s (72 k-points) and 11 s (98 k-points, spin-polarised) on 4 vCPUs (AMD EPYC).", "r²SCAN+rVV10 relaxation, 2 runs (6 atoms): 14 s (363 k-points, 4 steps) and 15 s (98 k-points, 7 steps) on 4 vCPUs (AMD EPYC).", "r²SCAN+rVV10 single point with band energies, 3 runs (6 atoms, 98 k-points): from 8 s (bands at 14 k-points) to 13 s (bands at 53 k-points) on 4 vCPUs (AMD EPYC), summing to 31 s.", "r²SCAN+rVV10+SOC single point with band energies (6 atoms, 72 k-points, bands at 9 k-points): 20 s on 4 vCPUs (AMD EPYC).", "r²SCAN+rVV10+SOC single point with band energies (6 atoms, 72 k-points, with a search for the band edges over many further k-points): 5 s on 16 vCPUs (AMD EPYC).", "The learned potential PET-MAD, first guess at the structure, which DFT may not use (6 atoms): 9 s on 4 vCPUs (AMD EPYC).", "r²SCAN+rVV10 single point, 3 runs (6 atoms): from 10 s (98 k-points, spin-polarised) to 12 s (120 k-points) on 4 vCPUs (Intel Xeon), summing to 33 s.", "r²SCAN+rVV10 relaxation, 3 runs (6 atoms): from 8 s (98 k-points, 2 steps) to 15 s (98 k-points, 7 steps) on 4 vCPUs (Intel Xeon), summing to 34 s.", "r²SCAN+rVV10 relaxation (90 atoms, 2×2×2 k-mesh, 6 steps): 4.0 min on 16 vCPUs (Intel Xeon).", "r²SCAN+rVV10 single point with band energies, 4 runs (6 atoms): from 6 s (15 k-points, bands at 3 k-points) to 10 s (98 k-points, bands at 70 k-points) on 4 vCPUs (Intel Xeon), summing to 29 s.", "r²SCAN+rVV10 single point with band energies (90 atoms, 1 k-point, bands at 8 k-points): 2.4 min on 16 vCPUs (Intel Xeon).", "The learned potential PET-MAD, relaxations of the shaken end members, with the choice of their supercell (90 atoms): 34 s on 4 vCPUs (AMD EPYC).", "HSE06 single point with band energies, 4 runs (6 atoms, bands at 3 k-points): from 21 s to 29 s (both of those: 15 k-points) on 16 vCPUs (Intel Xeon), summing to 1.8 min.", "icet and the learned potential PET-MAD, search for a special quasirandom structure, and its relaxation to start DFT from (90 atoms): 44 s on 4 vCPUs (Intel Xeon).", "r²SCAN+rVV10+SOC single point with band energies, 2 runs (6 atoms, 15 k-points, bands at 3 k-points): 13 to 14 s each on 4 vCPUs (Intel Xeon).", "r²SCAN+rVV10+SOC single point with band energies (90 atoms, 1 k-point, bands at 2 k-points): 3.8 min on 16 vCPUs (Intel Xeon).", "HSE06 single point with unfolded bands (90 atoms, 1 k-point, bands at 3 k-points): 45 min on 32 vCPUs (Intel Xeon).", "Together these used 28 vCPU-hours.", "Of these, the runs added for a random alloy's supercell (methods run: r²SCAN+rVV10, a learned potential, HSE06, r²SCAN+rVV10+SOC) used 28 vCPU-hours.", "A calculation may also rest on runs that weren't added for it.", "Its runs, timed or not, include those on its pure end members."]}}